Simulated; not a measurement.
{"formula": "Co2NbAl", "space_group": "Fm-3m", "property": "phonon-limited electrical resistivity", "method": {"name": "Harmonic phonons and their coupling to each spin's electrons by linear response in PBEsol, without spin–orbit coupling, and then the Boltzmann equation with the spins held in the ground state's order, whose result our own script scales to the converged plasma energies", "program": "dft", "known_error": "It leaves out magnons and disorder of the spins, and in our tests it gave 0.24 to 0.79 times the measured resistivities of seven magnets that are ordered at 300 K, and Fe's current a polarisation of 21%, against 77% measured in a film (arXiv:2412.20531)."}, "notes": ["The mesh of phonons stands for a supercell 13 Å wide.", "The current is shared between the spins by Ziman's formula, as if only phonons scattered, and no collision flipped a spin.", "Magnons and disorder of the spins are left out. They add to the resistivity and mix the two spins' currents, the more so the nearer the ordering temperature is, which isn't calculated here.", "A magnet's phonons are interpolated plainly, with no correction from the mesh for the Fermi surface, which can put λ a fifth or more off.", "These numbers are for spins that are held in order, which can itself make directions differ. If the real crystal orders only below 300 K, or not at all, then at 300 K its current isn't polarised, and any disordered moments may scatter more than the phonons do.", "It's in PBEsol since we don't run r²SCAN's linear response on magnets.", "The remaining notes are on the crystal's structure and ground state.", "r²SCAN can give a metal moments that are too large, or that the real one lacks, and can choose the wrong order."], "caution": "Some of these results are doubtful; see the notes after them.", "values": {"resistivity_300K_microohm_cm": 32, "current_weighted_mean_free_path_300K_nm": null, "currents_spin_polarisation_towards_the_majority_percent": 100, "carriers_by_spin": {"majority": {"plasma_energy_eV": 2.8, "states_at_fermi_level_per_eV_per_atom": 0.24, "electron_phonon_coupling_lambda": 0.25, "transport_electron_phonon_coupling": 0.27}, "minority": {"has_next_to_no_states_at_fermi_level": true}}}, "structure": {"cell": {"a": 5.935}, "sites": [["Co", "8c", 0.25, 0.25, 0.25], ["Nb", "4a", 0, 0, 0], ["Al", "4b", 0.5, 0.5, 0.5]], "relaxed_in": "r²SCAN", "starting_structure": "a calculated one from the Materials Project"}, "measured": ["The measured Curie temperature is 393 K, from magnetisation against temperature, on an annealed ingot (Gui et al., Advanced Science, 2023)."], "ground_state": {"method": "r²SCAN", "program": "dft", "energy_above_hull_meV_per_atom": 0, "magnetic_order": "ferromagnetic"}, "notes_on_the_results": {"notes": ["The values aren't for the structure given, but for the one to which it relaxes again in PBEsol, where its volume is 2.0% smaller. The moments within its atoms' spheres are 18% below the ground state's, and its net moment is 2.00 μB per formula unit, against the ground state's 2.00.", "The mean free path, weighted by the current, comes out at 387 nm, far over the 6.36 that λ_tr and the carriers' speeds give, so it isn't among the values. A few carriers with next to nowhere to scatter to probably swamp its mean, and may make the resistivity too low.", "Any mean free path isn't scaled to the converged plasma energies, and its convergence wasn't checked. With an eighth of the points on the mesh for the Fermi surface, the resistivity differs by 28%. For any spin that carries much of the current, the full mesh's density of states is within 3% of the converged one. There were 2 runs, in which the phonons' mesh, the k-points and the Fermi surface's mesh stood for supercells of the following widths. At 13, 38 and 100 Å, the Fermi surface wasn't well resolved. The run at 13, 38 and 133 Å gave this result. The phonons' own mesh wasn't refined. The phonons were calculated directly at none of the wavevectors that would double the primitive cell, so an instability there could be missed."]}, "run_times": {"this_property": ["PBEsol single point (4 atoms, 6×6×6 k-mesh, spin-polarised): 7 s on 4 vCPUs (Intel Xeon Platinum 8488C).", "PBEsol relaxation, 2 runs (4 atoms, spin-polarised): 6 s (9×9×9 k-mesh, 5 steps) and 23 s (16×16×16 k-mesh, 4 steps) on 4 vCPUs (Intel Xeon).", "PBEsol DFPT electron–phonon coupling with its ground state and Boltzmann resistivity (4 atoms, 9×9×9 k-mesh, 3×3×3 q-mesh, 24×24×24 fine k- and q-mesh, spin-polarised): 3.5 min on 16 vCPUs (AMD EPYC).", "PBEsol DFPT electron–phonon coupling with its ground state and Boltzmann resistivity (4 atoms, 9×9×9 k-mesh, 3×3×3 q-mesh, 32×32×32 fine k- and q-mesh, spin-polarised): 3.8 min on 60 vCPUs (Intel Xeon).", "Together these used 4.8 vCPU-hours."]}}